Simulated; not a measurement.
{"series": "Added O atoms in amorphous In–Ga–Zn oxides with In:Zn = 1:2", "what_changes": "Ga's share of the cations, and the rate of cooling where the members' names differ in it", "about": "These values are gathered from the members' own records, and the series may have further members that aren't given here. A pair of members is compared in the methods that have both. The methods disagree on it if two put it in opposite orders, each by more than any stated margin, and it's otherwise too close to tell if one is within that margin. Signs are counted likewise. A percentage is null where the mean size is within the margin. Agreement between methods doesn't show that they're right.", "quantities": [{"quantity": "the mean over sites of the barrier of the lowest hop found at charge −2 (the spare oxide ion moves on), in eV", "methods_and_checks": ["Plane-wave PAW DFT in our DFT code, in periodic amorphous cells of about 72 metal atoms that a learned potential quenched and r²SCAN relaxed. r²SCAN found the structures, and the hybrids are single points there. DD-PBE0 has 1/ε∞ of exact exchange, and HISS is a double range-separated hybrid. Each site is an O that was chosen at random, apart from its cell's others. \"HSE06, relaxed\" is no single point, but has each structure converged again in HSE06. At each charge DFT relaxed starting structures about the site. Where a first round of those gave a form of the wanted sort, with an even number of electrons, a learned potential proposed more. The lowest form of that sort was taken, which needn't be the lowest in the cell. Where hops were searched, it then settled, step by step, into any lower minimum that it reaches with its charge kept, either over less than 0.2 eV or, if that minimum is no hop away, by a way no higher than its lowest hop. The film wasn't annealed about it. At −2 the added O is an oxide ion like the rest, and is taken to be the one that is left over when all O are matched to the perfect film's sites by the least movement. At 0 two O are bonded, as a peroxide. The first starts lay within about 3.5 Å of the chosen O, and were followed wherever they relaxed to. The charge −1, which has one hole within 4.2 Å of the added O, was searched from their forms. A single hole counts as trapped if two atoms have at least 0.45 of its spin in r²SCAN, by Hirshfeld's moments. r²SCAN tends to spread a hole, and to distort the film too little about it. It may find none where a hybrid would, and the hybrids' single points may bind one too weakly. That, or a missed form, would make the correlation energy U too low. So a hole was also relaxed in HSE06 directly, with the metals pushed back from one O near the defect, and the spin set there. It began from r²SCAN's lowest minimum, or from the form with no hole, and r²SCAN's starts may include its result. In \"HSE06, relaxed\", levels and comparisons between sites take the lower of the two forms, unless that hole went over 4.2 Å away. Where it's over 0.1 eV the lower, those comparisons leave out the other methods' values that involve this charge, as a film's means always do. They leave out those values in every method where HSE06's hole didn't stay at the defect, and r²SCAN's lies over 0.2 eV above one that spread or went elsewhere. A hop moves the defect by over 1.5 Å, or changes which anions are bonded to each other. It keeps its charge all the way, and in r²SCAN has a barrier back of at least 0.15 eV. Ways on which the charge leaves for a band weren't aimed at, and don't count. An oxide ion often moves by pushing on the next, so any O within 3 Å of it may make that move. But where the spare's own place moves no more than 1.5 Å, it's called a rearrangement, and isn't ranked among the ion's hops. A peroxide's paths were searched without spin, so a lower one on which its two holes part would be missed. A hop's barrier is r²SCAN's highest saddle over the start, with no zero-point energy or correction for images. Where it has several, those within 0.1 eV of that one were tested too, and some lower ones, as where its prefactor is large. So was every saddle at which a peroxide's bond is over 1.6 Å long, or shared with a third O, as the hybrids raise those. Its rate adds the waiting time over any of them that lengthens the wait by a quarter or more in some method. An untested one may still be the slowest. A rate is along that one way, and counts no time in any minimum but the start. A hop's end may fall further. A single hop may be undone, so these aren't the activation energies of diffusion. A hop is a site's lowest of its sort in r²SCAN, even where the defect would sooner ionise. A site has no value where none of that sort was converged, and may have none where its search suggests a lower one, so those that have one needn't be typical. Nor has it one in a method in which the hop is shallow, with a filled level at its start or a counted saddle over the conduction edge or within 0.3 eV of it. Of a site's hops that end with the same sort of bonds among anions, only the lowest counts, and none does where a lower way was left unjoined. Two sites that lead to one form and hop count once. The methods share their sites, so they can agree on a difference that is only the sites' scatter. At 14 sites of seven such defects in two compositions, r²SCAN's search was repeated with about twice the starts and paths. Two, of F and Cl in an O's place, found lower starts and hadn't ended. Of the others' 14 lowest barriers, eight stayed within 0.05 eV, and six fell, by 3 to 23%, so a lower hop is often missed. Converged again in cells four times as large, in r²SCAN at the lower cutoff, 13 barriers moved by 0.06 eV (root mean square; 4% of their mean), and one of them by about 20%. Another, which moves 26 atoms, didn't converge there. At the same structures, 94 r²SCAN barriers, none of them O₂'s, differed in VASP by 0.05 eV (root mean square; 4% of their mean), and the oxide ion's by 9%. Against the RPA at the same structures, 131 barriers of F, Cl, N₂ and the oxide ion differed by 8% in r²SCAN, 4% in HSE06, 5% in DD-PBE0 and 14% in HISS (root mean squares, over their mean of 1.3 eV). But 31 of a peroxide were on average 5% under the RPA's in r²SCAN, and 28% over it in HSE06, 33% in DD-PBE0 and 55% in HISS. These defects' prefactors weren't tested, and nor was the harmonic approximation. We know of no measured barrier or rate that is surely this defect's, so these values are unchecked."], "members": [{"member": "In:Ga:Zn = 1:0:2, cooled at 10 K/ps", "note": "Over 11 of 14 sites, with a standard error of about 0.10. At 2 of them, in some method and with electrons at the conduction edge, the defect may sooner change its charge.", "r²SCAN": 0.76, "HSE06": 0.79, "DD-PBE0": 0.79, "HISS": 0.84, "HSE06, relaxed": 0.78}, {"member": "In:Ga:Zn = 1:1:2, cooled at 30 K/ps", "note": "Over 13 of 16 sites, with a standard error of about 0.09. At 2 of them, in some method and with electrons at the conduction edge, the defect may sooner change its charge.", "r²SCAN": 0.8, "HSE06": 0.83, "DD-PBE0": 0.84, "HISS": 0.89, "HSE06, relaxed": 0.83}, {"member": "In:Ga:Zn = 1:3:2, cooled at 10 K/ps", "note": "Over 15 of 16 sites, with a standard error of about 0.11. At 1 of them, in some method and with electrons at the conduction edge, the defect may sooner change its charge.", "r²SCAN": 0.93, "HSE06": 0.94, "DD-PBE0": 0.95, "HISS": 0.98, "HSE06, relaxed": 0.93}], "agreement": {"margin": 0.16, "all methods": {"on_each_member's_sign": {"agree": 3, "disagree": 0}, "on_each_pair's_order": {"agree": 0, "disagree": 0, "too_close_to_tell": 3}}, "HSE06 against r²SCAN": {"on_each_member's_sign": {"agree": 3, "disagree": 0}, "on_each_pair's_order": {"agree": 0, "disagree": 0, "too_close_to_tell": 3}, "mean_difference": 0.0233, "mean_absolute_difference_as_percent_of_the_mean_size": 2.8, "mean_absolute_difference_in_changes_between_members_as_percent_of_their_mean_size": null}, "DD-PBE0 against r²SCAN": {"on_each_member's_sign": {"agree": 3, "disagree": 0}, "on_each_pair's_order": {"agree": 0, "disagree": 0, "too_close_to_tell": 3}, "mean_difference": 0.03, "mean_absolute_difference_as_percent_of_the_mean_size": 3.6, "mean_absolute_difference_in_changes_between_members_as_percent_of_their_mean_size": null}, "HISS against r²SCAN": {"on_each_member's_sign": {"agree": 3, "disagree": 0}, "on_each_pair's_order": {"agree": 0, "disagree": 0, "too_close_to_tell": 3}, "mean_difference": 0.0733, "mean_absolute_difference_as_percent_of_the_mean_size": 8.8, "mean_absolute_difference_in_changes_between_members_as_percent_of_their_mean_size": null}, "HSE06, relaxed against r²SCAN": {"on_each_member's_sign": {"agree": 3, "disagree": 0}, "on_each_pair's_order": {"agree": 0, "disagree": 0, "too_close_to_tell": 3}, "mean_difference": 0.0167, "mean_absolute_difference_as_percent_of_the_mean_size": 2.0, "mean_absolute_difference_in_changes_between_members_as_percent_of_their_mean_size": null}}}, {"quantity": "the mean over sites of log10 of the rate per second of the lowest hop found at charge −2 (the spare oxide ion moves on), at 400 °C", "methods_and_checks": ["Plane-wave PAW DFT in our DFT code, in periodic amorphous cells of about 72 metal atoms that a learned potential quenched and r²SCAN relaxed. r²SCAN found the structures, and the hybrids are single points there. DD-PBE0 has 1/ε∞ of exact exchange, and HISS is a double range-separated hybrid. Each site is an O that was chosen at random, apart from its cell's others. \"HSE06, relaxed\" is no single point, but has each structure converged again in HSE06. At each charge DFT relaxed starting structures about the site. Where a first round of those gave a form of the wanted sort, with an even number of electrons, a learned potential proposed more. The lowest form of that sort was taken, which needn't be the lowest in the cell. Where hops were searched, it then settled, step by step, into any lower minimum that it reaches with its charge kept, either over less than 0.2 eV or, if that minimum is no hop away, by a way no higher than its lowest hop. The film wasn't annealed about it. At −2 the added O is an oxide ion like the rest, and is taken to be the one that is left over when all O are matched to the perfect film's sites by the least movement. At 0 two O are bonded, as a peroxide. The first starts lay within about 3.5 Å of the chosen O, and were followed wherever they relaxed to. The charge −1, which has one hole within 4.2 Å of the added O, was searched from their forms. A single hole counts as trapped if two atoms have at least 0.45 of its spin in r²SCAN, by Hirshfeld's moments. r²SCAN tends to spread a hole, and to distort the film too little about it. It may find none where a hybrid would, and the hybrids' single points may bind one too weakly. That, or a missed form, would make the correlation energy U too low. So a hole was also relaxed in HSE06 directly, with the metals pushed back from one O near the defect, and the spin set there. It began from r²SCAN's lowest minimum, or from the form with no hole, and r²SCAN's starts may include its result. In \"HSE06, relaxed\", levels and comparisons between sites take the lower of the two forms, unless that hole went over 4.2 Å away. Where it's over 0.1 eV the lower, those comparisons leave out the other methods' values that involve this charge, as a film's means always do. They leave out those values in every method where HSE06's hole didn't stay at the defect, and r²SCAN's lies over 0.2 eV above one that spread or went elsewhere. A hop moves the defect by over 1.5 Å, or changes which anions are bonded to each other. It keeps its charge all the way, and in r²SCAN has a barrier back of at least 0.15 eV. Ways on which the charge leaves for a band weren't aimed at, and don't count. An oxide ion often moves by pushing on the next, so any O within 3 Å of it may make that move. But where the spare's own place moves no more than 1.5 Å, it's called a rearrangement, and isn't ranked among the ion's hops. A peroxide's paths were searched without spin, so a lower one on which its two holes part would be missed. A hop's barrier is r²SCAN's highest saddle over the start, with no zero-point energy or correction for images. Where it has several, those within 0.1 eV of that one were tested too, and some lower ones, as where its prefactor is large. So was every saddle at which a peroxide's bond is over 1.6 Å long, or shared with a third O, as the hybrids raise those. Its rate adds the waiting time over any of them that lengthens the wait by a quarter or more in some method. An untested one may still be the slowest. A rate is along that one way, and counts no time in any minimum but the start. A hop's end may fall further. A single hop may be undone, so these aren't the activation energies of diffusion. A hop is a site's lowest of its sort in r²SCAN, even where the defect would sooner ionise. A site has no value where none of that sort was converged, and may have none where its search suggests a lower one, so those that have one needn't be typical. Nor has it one in a method in which the hop is shallow, with a filled level at its start or a counted saddle over the conduction edge or within 0.3 eV of it. Of a site's hops that end with the same sort of bonds among anions, only the lowest counts, and none does where a lower way was left unjoined. Rates are from harmonic transition-state theory with quantum modes and no thermal expansion, times Skodje and Truhlar's tunnelling factor for a parabolic barrier. A prefactor is one saddle's rate divided by exp(−barrier/kT), so it includes the zero-point energy, which the barrier leaves out. Every method's rate has r²SCAN's prefactor, in which any other mode within 15 cm⁻¹ of zero counts as 15. Two sites that lead to one form and hop count once. The methods share their sites, so they can agree on a difference that is only the sites' scatter. At 14 sites of seven such defects in two compositions, r²SCAN's search was repeated with about twice the starts and paths. Two, of F and Cl in an O's place, found lower starts and hadn't ended. Of the others' 14 lowest barriers, eight stayed within 0.05 eV, and six fell, by 3 to 23%, so a lower hop is often missed. Converged again in cells four times as large, in r²SCAN at the lower cutoff, 13 barriers moved by 0.06 eV (root mean square; 4% of their mean), and one of them by about 20%. Another, which moves 26 atoms, didn't converge there. At the same structures, 94 r²SCAN barriers, none of them O₂'s, differed in VASP by 0.05 eV (root mean square; 4% of their mean), and the oxide ion's by 9%. Against the RPA at the same structures, 131 barriers of F, Cl, N₂ and the oxide ion differed by 8% in r²SCAN, 4% in HSE06, 5% in DD-PBE0 and 14% in HISS (root mean squares, over their mean of 1.3 eV). But 31 of a peroxide were on average 5% under the RPA's in r²SCAN, and 28% over it in HSE06, 33% in DD-PBE0 and 55% in HISS. These defects' prefactors weren't tested, and nor was the harmonic approximation. We know of no measured barrier or rate that is surely this defect's, so these values are unchecked."], "members": [{"member": "In:Ga:Zn = 1:0:2, cooled at 10 K/ps", "note": "Over 11 of 14 sites, with a standard error of about 0.69. At 2 of them, in some method and with electrons at the conduction edge, the defect may sooner change its charge.", "r²SCAN": 7.5, "HSE06": 7.4, "DD-PBE0": 7.3, "HISS": 7.0, "HSE06, relaxed": 7.4}, {"member": "In:Ga:Zn = 1:1:2, cooled at 30 K/ps", "note": "Over 13 of 16 sites, with a standard error of about 0.68. At 2 of them, in some method and with electrons at the conduction edge, the defect may sooner change its charge.", "r²SCAN": 7.4, "HSE06": 7.1, "DD-PBE0": 7.0, "HISS": 6.6, "HSE06, relaxed": 7.1}, {"member": "In:Ga:Zn = 1:3:2, cooled at 10 K/ps", "note": "Over 15 of 16 sites, with a standard error of about 0.90. At 1 of them, in some method and with electrons at the conduction edge, the defect may sooner change its charge.", "r²SCAN": 6.0, "HSE06": 5.9, "DD-PBE0": 5.9, "HISS": 5.6, "HSE06, relaxed": 6.0}], "agreement": {"margin": 1.28, "all methods": {"on_each_member's_sign": {"agree": 3, "disagree": 0}, "on_each_pair's_order": {"agree": 1, "disagree": 0, "too_close_to_tell": 2}}, "HSE06 against r²SCAN": {"on_each_member's_sign": {"agree": 3, "disagree": 0}, "on_each_pair's_order": {"agree": 1, "disagree": 0, "too_close_to_tell": 2}, "mean_difference": -0.167, "mean_absolute_difference_as_percent_of_the_mean_size": 2.4, "mean_absolute_difference_in_changes_between_members_as_percent_of_their_mean_size": null}, "DD-PBE0 against r²SCAN": {"on_each_member's_sign": {"agree": 3, "disagree": 0}, "on_each_pair's_order": {"agree": 1, "disagree": 0, "too_close_to_tell": 2}, "mean_difference": -0.233, "mean_absolute_difference_as_percent_of_the_mean_size": 3.3, "mean_absolute_difference_in_changes_between_members_as_percent_of_their_mean_size": null}, "HISS against r²SCAN": {"on_each_member's_sign": {"agree": 3, "disagree": 0}, "on_each_pair's_order": {"agree": 1, "disagree": 0, "too_close_to_tell": 2}, "mean_difference": -0.567, "mean_absolute_difference_as_percent_of_the_mean_size": 8.1, "mean_absolute_difference_in_changes_between_members_as_percent_of_their_mean_size": null}, "HSE06, relaxed against r²SCAN": {"on_each_member's_sign": {"agree": 3, "disagree": 0}, "on_each_pair's_order": {"agree": 1, "disagree": 0, "too_close_to_tell": 2}, "mean_difference": -0.133, "mean_absolute_difference_as_percent_of_the_mean_size": 1.9, "mean_absolute_difference_in_changes_between_members_as_percent_of_their_mean_size": null}}}, {"quantity": "the mean over sites of the barrier of the lowest hop found at charge 0 (the O–O bond passes to another pair of O), in eV", "methods_and_checks": ["Plane-wave PAW DFT in our DFT code, in periodic amorphous cells of about 72 metal atoms that a learned potential quenched and r²SCAN relaxed. r²SCAN found the structures, and the hybrids are single points there. DD-PBE0 has 1/ε∞ of exact exchange, and HISS is a double range-separated hybrid. Each site is an O that was chosen at random, apart from its cell's others. \"HSE06, relaxed\" is no single point, but has each structure converged again in HSE06. At each charge DFT relaxed starting structures about the site. Where a first round of those gave a form of the wanted sort, with an even number of electrons, a learned potential proposed more. The lowest form of that sort was taken, which needn't be the lowest in the cell. Where hops were searched, it then settled, step by step, into any lower minimum that it reaches with its charge kept, either over less than 0.2 eV or, if that minimum is no hop away, by a way no higher than its lowest hop. The film wasn't annealed about it. At −2 the added O is an oxide ion like the rest, and is taken to be the one that is left over when all O are matched to the perfect film's sites by the least movement. At 0 two O are bonded, as a peroxide. The first starts lay within about 3.5 Å of the chosen O, and were followed wherever they relaxed to. The charge −1, which has one hole within 4.2 Å of the added O, was searched from their forms. A single hole counts as trapped if two atoms have at least 0.45 of its spin in r²SCAN, by Hirshfeld's moments. r²SCAN tends to spread a hole, and to distort the film too little about it. It may find none where a hybrid would, and the hybrids' single points may bind one too weakly. That, or a missed form, would make the correlation energy U too low. So a hole was also relaxed in HSE06 directly, with the metals pushed back from one O near the defect, and the spin set there. It began from r²SCAN's lowest minimum, or from the form with no hole, and r²SCAN's starts may include its result. In \"HSE06, relaxed\", levels and comparisons between sites take the lower of the two forms, unless that hole went over 4.2 Å away. Where it's over 0.1 eV the lower, those comparisons leave out the other methods' values that involve this charge, as a film's means always do. They leave out those values in every method where HSE06's hole didn't stay at the defect, and r²SCAN's lies over 0.2 eV above one that spread or went elsewhere. A hop moves the defect by over 1.5 Å, or changes which anions are bonded to each other. It keeps its charge all the way, and in r²SCAN has a barrier back of at least 0.15 eV. Ways on which the charge leaves for a band weren't aimed at, and don't count. An oxide ion often moves by pushing on the next, so any O within 3 Å of it may make that move. But where the spare's own place moves no more than 1.5 Å, it's called a rearrangement, and isn't ranked among the ion's hops. A peroxide's paths were searched without spin, so a lower one on which its two holes part would be missed. A hop's barrier is r²SCAN's highest saddle over the start, with no zero-point energy or correction for images. Where it has several, those within 0.1 eV of that one were tested too, and some lower ones, as where its prefactor is large. So was every saddle at which a peroxide's bond is over 1.6 Å long, or shared with a third O, as the hybrids raise those. Its rate adds the waiting time over any of them that lengthens the wait by a quarter or more in some method. An untested one may still be the slowest. A rate is along that one way, and counts no time in any minimum but the start. A hop's end may fall further. A single hop may be undone, so these aren't the activation energies of diffusion. A hop is a site's lowest of its sort in r²SCAN, even where the defect would sooner ionise. A site has no value where none of that sort was converged, and may have none where its search suggests a lower one, so those that have one needn't be typical. Nor has it one in a method in which the hop is shallow, with a filled level at its start or a counted saddle over the conduction edge or within 0.3 eV of it. Of a site's hops that end with the same sort of bonds among anions, only the lowest counts, and none does where a lower way was left unjoined. Two sites that lead to one form and hop count once. The methods share their sites, so they can agree on a difference that is only the sites' scatter. At 14 sites of seven such defects in two compositions, r²SCAN's search was repeated with about twice the starts and paths. Two, of F and Cl in an O's place, found lower starts and hadn't ended. Of the others' 14 lowest barriers, eight stayed within 0.05 eV, and six fell, by 3 to 23%, so a lower hop is often missed. Converged again in cells four times as large, in r²SCAN at the lower cutoff, 13 barriers moved by 0.06 eV (root mean square; 4% of their mean), and one of them by about 20%. Another, which moves 26 atoms, didn't converge there. At the same structures, 94 r²SCAN barriers, none of them O₂'s, differed in VASP by 0.05 eV (root mean square; 4% of their mean), and the oxide ion's by 9%. Against the RPA at the same structures, 131 barriers of F, Cl, N₂ and the oxide ion differed by 8% in r²SCAN, 4% in HSE06, 5% in DD-PBE0 and 14% in HISS (root mean squares, over their mean of 1.3 eV). But 31 of a peroxide were on average 5% under the RPA's in r²SCAN, and 28% over it in HSE06, 33% in DD-PBE0 and 55% in HISS. These defects' prefactors weren't tested, and nor was the harmonic approximation. We know of no measured barrier or rate that is surely this defect's, so these values are unchecked."], "members": [{"member": "In:Ga:Zn = 1:0:2, cooled at 10 K/ps", "note": "Over 14 of 14 sites, with a standard error of about 0.06. At 14 of them, in some method and with electrons at the conduction edge, the defect may sooner change its charge.", "r²SCAN": 1.04, "HSE06": 1.48, "DD-PBE0": 1.49, "HISS": 1.8, "HSE06, relaxed": 1.47}, {"member": "In:Ga:Zn = 1:1:2, cooled at 30 K/ps", "note": "Over 15 of 16 sites, with a standard error of about 0.05. At 15 of them, in some method and with electrons at the conduction edge, the defect may sooner change its charge.", "r²SCAN": 1.03, "HSE06": 1.45, "DD-PBE0": 1.53, "HISS": 1.8, "HSE06, relaxed": 1.45}, {"member": "In:Ga:Zn = 1:3:2, cooled at 10 K/ps", "note": "Over 16 of 16 sites, with a standard error of about 0.06. At 16 of them, in some method and with electrons at the conduction edge, the defect may sooner change its charge.", "r²SCAN": 1.03, "HSE06": 1.45, "DD-PBE0": 1.55, "HISS": 1.79, "HSE06, relaxed": 1.44}], "agreement": {"margin": 0.08, "all methods": {"on_each_member's_sign": {"agree": 3, "disagree": 0}, "on_each_pair's_order": {"agree": 0, "disagree": 0, "too_close_to_tell": 3}}, "HSE06 against r²SCAN": {"on_each_member's_sign": {"agree": 3, "disagree": 0}, "on_each_pair's_order": {"agree": 0, "disagree": 0, "too_close_to_tell": 3}, "mean_difference": 0.427, "mean_absolute_difference_as_percent_of_the_mean_size": 41.3, "mean_absolute_difference_in_changes_between_members_as_percent_of_their_mean_size": null}, "DD-PBE0 against r²SCAN": {"on_each_member's_sign": {"agree": 3, "disagree": 0}, "on_each_pair's_order": {"agree": 0, "disagree": 0, "too_close_to_tell": 3}, "mean_difference": 0.49, "mean_absolute_difference_as_percent_of_the_mean_size": 47.4, "mean_absolute_difference_in_changes_between_members_as_percent_of_their_mean_size": null}, "HISS against r²SCAN": {"on_each_member's_sign": {"agree": 3, "disagree": 0}, "on_each_pair's_order": {"agree": 0, "disagree": 0, "too_close_to_tell": 3}, "mean_difference": 0.763, "mean_absolute_difference_as_percent_of_the_mean_size": 73.9, "mean_absolute_difference_in_changes_between_members_as_percent_of_their_mean_size": null}, "HSE06, relaxed against r²SCAN": {"on_each_member's_sign": {"agree": 3, "disagree": 0}, "on_each_pair's_order": {"agree": 0, "disagree": 0, "too_close_to_tell": 3}, "mean_difference": 0.42, "mean_absolute_difference_as_percent_of_the_mean_size": 40.6, "mean_absolute_difference_in_changes_between_members_as_percent_of_their_mean_size": null}}}, {"quantity": "the mean over sites of log10 of the rate per second of the lowest hop found at charge 0 (the O–O bond passes to another pair of O), at 400 °C", "methods_and_checks": ["Plane-wave PAW DFT in our DFT code, in periodic amorphous cells of about 72 metal atoms that a learned potential quenched and r²SCAN relaxed. r²SCAN found the structures, and the hybrids are single points there. DD-PBE0 has 1/ε∞ of exact exchange, and HISS is a double range-separated hybrid. Each site is an O that was chosen at random, apart from its cell's others. \"HSE06, relaxed\" is no single point, but has each structure converged again in HSE06. At each charge DFT relaxed starting structures about the site. Where a first round of those gave a form of the wanted sort, with an even number of electrons, a learned potential proposed more. The lowest form of that sort was taken, which needn't be the lowest in the cell. Where hops were searched, it then settled, step by step, into any lower minimum that it reaches with its charge kept, either over less than 0.2 eV or, if that minimum is no hop away, by a way no higher than its lowest hop. The film wasn't annealed about it. At −2 the added O is an oxide ion like the rest, and is taken to be the one that is left over when all O are matched to the perfect film's sites by the least movement. At 0 two O are bonded, as a peroxide. The first starts lay within about 3.5 Å of the chosen O, and were followed wherever they relaxed to. The charge −1, which has one hole within 4.2 Å of the added O, was searched from their forms. A single hole counts as trapped if two atoms have at least 0.45 of its spin in r²SCAN, by Hirshfeld's moments. r²SCAN tends to spread a hole, and to distort the film too little about it. It may find none where a hybrid would, and the hybrids' single points may bind one too weakly. That, or a missed form, would make the correlation energy U too low. So a hole was also relaxed in HSE06 directly, with the metals pushed back from one O near the defect, and the spin set there. It began from r²SCAN's lowest minimum, or from the form with no hole, and r²SCAN's starts may include its result. In \"HSE06, relaxed\", levels and comparisons between sites take the lower of the two forms, unless that hole went over 4.2 Å away. Where it's over 0.1 eV the lower, those comparisons leave out the other methods' values that involve this charge, as a film's means always do. They leave out those values in every method where HSE06's hole didn't stay at the defect, and r²SCAN's lies over 0.2 eV above one that spread or went elsewhere. A hop moves the defect by over 1.5 Å, or changes which anions are bonded to each other. It keeps its charge all the way, and in r²SCAN has a barrier back of at least 0.15 eV. Ways on which the charge leaves for a band weren't aimed at, and don't count. An oxide ion often moves by pushing on the next, so any O within 3 Å of it may make that move. But where the spare's own place moves no more than 1.5 Å, it's called a rearrangement, and isn't ranked among the ion's hops. A peroxide's paths were searched without spin, so a lower one on which its two holes part would be missed. A hop's barrier is r²SCAN's highest saddle over the start, with no zero-point energy or correction for images. Where it has several, those within 0.1 eV of that one were tested too, and some lower ones, as where its prefactor is large. So was every saddle at which a peroxide's bond is over 1.6 Å long, or shared with a third O, as the hybrids raise those. Its rate adds the waiting time over any of them that lengthens the wait by a quarter or more in some method. An untested one may still be the slowest. A rate is along that one way, and counts no time in any minimum but the start. A hop's end may fall further. A single hop may be undone, so these aren't the activation energies of diffusion. A hop is a site's lowest of its sort in r²SCAN, even where the defect would sooner ionise. A site has no value where none of that sort was converged, and may have none where its search suggests a lower one, so those that have one needn't be typical. Nor has it one in a method in which the hop is shallow, with a filled level at its start or a counted saddle over the conduction edge or within 0.3 eV of it. Of a site's hops that end with the same sort of bonds among anions, only the lowest counts, and none does where a lower way was left unjoined. Rates are from harmonic transition-state theory with quantum modes and no thermal expansion, times Skodje and Truhlar's tunnelling factor for a parabolic barrier. A prefactor is one saddle's rate divided by exp(−barrier/kT), so it includes the zero-point energy, which the barrier leaves out. Every method's rate has r²SCAN's prefactor, in which any other mode within 15 cm⁻¹ of zero counts as 15. Two sites that lead to one form and hop count once. The methods share their sites, so they can agree on a difference that is only the sites' scatter. At 14 sites of seven such defects in two compositions, r²SCAN's search was repeated with about twice the starts and paths. Two, of F and Cl in an O's place, found lower starts and hadn't ended. Of the others' 14 lowest barriers, eight stayed within 0.05 eV, and six fell, by 3 to 23%, so a lower hop is often missed. Converged again in cells four times as large, in r²SCAN at the lower cutoff, 13 barriers moved by 0.06 eV (root mean square; 4% of their mean), and one of them by about 20%. Another, which moves 26 atoms, didn't converge there. At the same structures, 94 r²SCAN barriers, none of them O₂'s, differed in VASP by 0.05 eV (root mean square; 4% of their mean), and the oxide ion's by 9%. Against the RPA at the same structures, 131 barriers of F, Cl, N₂ and the oxide ion differed by 8% in r²SCAN, 4% in HSE06, 5% in DD-PBE0 and 14% in HISS (root mean squares, over their mean of 1.3 eV). But 31 of a peroxide were on average 5% under the RPA's in r²SCAN, and 28% over it in HSE06, 33% in DD-PBE0 and 55% in HISS. These defects' prefactors weren't tested, and nor was the harmonic approximation. We know of no measured barrier or rate that is surely this defect's, so these values are unchecked."], "members": [{"member": "In:Ga:Zn = 1:0:2, cooled at 10 K/ps", "note": "Over 14 of 14 sites, with a standard error of about 0.45. At 14 of them, in some method and with electrons at the conduction edge, the defect may sooner change its charge.", "r²SCAN": 5.8, "HSE06": 2.6, "DD-PBE0": 2.5, "HISS": 0.1, "HSE06, relaxed": 2.6}, {"member": "In:Ga:Zn = 1:1:2, cooled at 30 K/ps", "note": "Over 15 of 16 sites, with a standard error of about 0.30. At 15 of them, in some method and with electrons at the conduction edge, the defect may sooner change its charge.", "r²SCAN": 5.7, "HSE06": 2.5, "DD-PBE0": 1.9, "HISS": -0.1, "HSE06, relaxed": 2.5}, {"member": "In:Ga:Zn = 1:3:2, cooled at 10 K/ps", "note": "Over 16 of 16 sites, with a standard error of about 0.42. At 16 of them, in some method and with electrons at the conduction edge, the defect may sooner change its charge.", "r²SCAN": 5.4, "HSE06": 2.2, "DD-PBE0": 1.5, "HISS": -0.3, "HSE06, relaxed": 2.3}], "agreement": {"margin": 0.64, "all methods": {"on_each_member's_sign": {"agree": 0, "disagree": 0, "too_close_to_tell": 3}, "on_each_pair's_order": {"agree": 0, "disagree": 0, "too_close_to_tell": 3}}, "HSE06 against r²SCAN": {"on_each_member's_sign": {"agree": 3, "disagree": 0}, "on_each_pair's_order": {"agree": 0, "disagree": 0, "too_close_to_tell": 3}, "mean_difference": -3.2, "mean_absolute_difference_as_percent_of_the_mean_size": 56.8, "mean_absolute_difference_in_changes_between_members_as_percent_of_their_mean_size": null}, "DD-PBE0 against r²SCAN": {"on_each_member's_sign": {"agree": 3, "disagree": 0}, "on_each_pair's_order": {"agree": 0, "disagree": 0, "too_close_to_tell": 3}, "mean_difference": -3.67, "mean_absolute_difference_as_percent_of_the_mean_size": 65.1, "mean_absolute_difference_in_changes_between_members_as_percent_of_their_mean_size": null}, "HISS against r²SCAN": {"on_each_member's_sign": {"agree": 0, "disagree": 0, "too_close_to_tell": 3}, "on_each_pair's_order": {"agree": 0, "disagree": 0, "too_close_to_tell": 3}, "mean_difference": -5.73, "mean_absolute_difference_as_percent_of_the_mean_size": 101.8, "mean_absolute_difference_in_changes_between_members_as_percent_of_their_mean_size": null}, "HSE06, relaxed against r²SCAN": {"on_each_member's_sign": {"agree": 3, "disagree": 0}, "on_each_pair's_order": {"agree": 0, "disagree": 0, "too_close_to_tell": 3}, "mean_difference": -3.17, "mean_absolute_difference_as_percent_of_the_mean_size": 56.2, "mean_absolute_difference_in_changes_between_members_as_percent_of_their_mean_size": null}}}, {"quantity": "the mean over sites of the level (0/−2) from the conduction edge, in eV", "methods_and_checks": ["Plane-wave PAW DFT in our DFT code, in periodic amorphous cells of about 72 metal atoms that a learned potential quenched and r²SCAN relaxed. r²SCAN found the structures, and the hybrids are single points there. DD-PBE0 has 1/ε∞ of exact exchange, and HISS is a double range-separated hybrid. Each site is an O that was chosen at random, apart from its cell's others. \"HSE06, relaxed\" is no single point, but has each structure converged again in HSE06. At each charge DFT relaxed starting structures about the site. Where a first round of those gave a form of the wanted sort, with an even number of electrons, a learned potential proposed more. The lowest form of that sort was taken, which needn't be the lowest in the cell. Where hops were searched, it then settled, step by step, into any lower minimum that it reaches with its charge kept, either over less than 0.2 eV or, if that minimum is no hop away, by a way no higher than its lowest hop. The film wasn't annealed about it. At −2 the added O is an oxide ion like the rest, and is taken to be the one that is left over when all O are matched to the perfect film's sites by the least movement. At 0 two O are bonded, as a peroxide. The first starts lay within about 3.5 Å of the chosen O, and were followed wherever they relaxed to. The charge −1, which has one hole within 4.2 Å of the added O, was searched from their forms. A single hole counts as trapped if two atoms have at least 0.45 of its spin in r²SCAN, by Hirshfeld's moments. r²SCAN tends to spread a hole, and to distort the film too little about it. It may find none where a hybrid would, and the hybrids' single points may bind one too weakly. That, or a missed form, would make the correlation energy U too low. So a hole was also relaxed in HSE06 directly, with the metals pushed back from one O near the defect, and the spin set there. It began from r²SCAN's lowest minimum, or from the form with no hole, and r²SCAN's starts may include its result. In \"HSE06, relaxed\", levels and comparisons between sites take the lower of the two forms, unless that hole went over 4.2 Å away. Where it's over 0.1 eV the lower, those comparisons leave out the other methods' values that involve this charge, as a film's means always do. They leave out those values in every method where HSE06's hole didn't stay at the defect, and r²SCAN's lies over 0.2 eV above one that spread or went elsewhere. A formation energy has the Fermi level at the same method's conduction edge, counts O from ½O₂ at rest, and has Kumagai and Oba's correction for a charge's images. A level (q/q′) is the Fermi level at which those charges' lowest forms tie. Unless they say otherwise, levels are counted from the same method's conduction edge in the perfect cell, with its atoms at rest, so a positive one is in the band. The valence edge is that cell's highest filled level, and a level under it means that the holes would rather be in the band. Two charges' forms may lie at different places, and what is calculated from both then includes the energy of that move. A site that has no such form, as one that traps nothing, has no value. Two sites that lead to one form count once. The methods share their sites, so they can agree on a difference that is only the sites' scatter. At 30 sites of ten such defects in three compositions, r²SCAN's search was repeated with up to twice the starts and other random shakes. Of their 55 forms, 51 kept their energy within 0.05 eV. The other four differed by 0.3 to 0.5 eV (20 to 35% of r²SCAN's mean gap), two each way, so a search can miss a lower form. In cells four times as large, relaxed again in r²SCAN at the lower cutoff and with no new search, 55 formation energies moved by 0.13 eV, and 39 levels by 0.12 (root mean squares; both about 9% of that gap). Those of charged added O, of two holes and of two trapped electrons moved by up to 0.5. At the same structures, 16 r²SCAN levels differed in VASP by 0.04 eV, and 47 formation energies by 0.08 (root mean squares; 3 and 6% of that gap). From each method's conduction edge, 27 two-electron levels of added O, and of N, F or Cl in an O's place, lay on average 0.60 eV higher in r²SCAN than in the RPA with G₀W₀'s edge, and 0.42 higher in HSE06 (20 and 14% of G₀W₀'s gap). DD-PBE0's and HISS's differed from the RPA's by 2 and 4% of it (root mean squares). No energy or level of this defect in an amorphous film was compared with a measurement, so those and their trends with composition are unchecked. We found no sound measured energy of a peroxide of In, Ga or Zn. In crystals, the enthalpies of making Li₂O₂, SrO₂ and BaO₂ from their metals' oxides and O₂ were compared with measured ones, at 298 K and with r²SCAN's harmonic modes. HSE06's were too high by 0.29 eV for each added O (a root mean square; 49% of their size), which misses our bar of 0.2 eV, DD-PBE0's by 49%, HISS's by 41% and r²SCAN's by 27%. HSE06's changes between metals were off by 17% of the measured changes, within our bar of 50%. HSE06's gap of amorphous InGaZnO₄ is 21% under measured ones, and DD-PBE0's and HISS's are 8 to 9% over."], "members": [{"member": "In:Ga:Zn = 1:0:2, cooled at 10 K/ps", "note": "Over 14 of 14 sites, with a standard error of about 0.07. Hops were searched at 14 sites, which lets a form settle lower.", "r²SCAN": -0.62, "HSE06": -0.76, "DD-PBE0": -1.06, "HISS": -1.18, "HSE06, relaxed": -0.79}, {"member": "In:Ga:Zn = 1:1:2, cooled at 30 K/ps", "note": "Over 15 of 16 sites, with a standard error of about 0.06. Hops were searched at 15 sites, which lets a form settle lower.", "r²SCAN": -0.89, "HSE06": -1.09, "DD-PBE0": -1.51, "HISS": -1.51, "HSE06, relaxed": -1.11}, {"member": "In:Ga:Zn = 1:3:2, cooled at 10 K/ps", "note": "Over 16 of 16 sites, with a standard error of about 0.06. Hops were searched at 16 sites, which lets a form settle lower.", "r²SCAN": -1.15, "HSE06": -1.33, "DD-PBE0": -1.8, "HISS": -1.73, "HSE06, relaxed": -1.35}], "agreement": {"margin": 0.1, "all methods": {"on_each_member's_sign": {"agree": 3, "disagree": 0}, "on_each_pair's_order": {"agree": 3, "disagree": 0}}, "HSE06 against r²SCAN": {"on_each_member's_sign": {"agree": 3, "disagree": 0}, "on_each_pair's_order": {"agree": 3, "disagree": 0}, "mean_difference": -0.173, "mean_absolute_difference_as_percent_of_the_mean_size": 19.5, "mean_absolute_difference_in_changes_between_members_as_percent_of_their_mean_size": 11.3}, "DD-PBE0 against r²SCAN": {"on_each_member's_sign": {"agree": 3, "disagree": 0}, "on_each_pair's_order": {"agree": 3, "disagree": 0}, "mean_difference": -0.57, "mean_absolute_difference_as_percent_of_the_mean_size": 64.3, "mean_absolute_difference_in_changes_between_members_as_percent_of_their_mean_size": 39.6}, "HISS against r²SCAN": {"on_each_member's_sign": {"agree": 3, "disagree": 0}, "on_each_pair's_order": {"agree": 3, "disagree": 0}, "mean_difference": -0.587, "mean_absolute_difference_as_percent_of_the_mean_size": 66.2, "mean_absolute_difference_in_changes_between_members_as_percent_of_their_mean_size": 11.3}, "HSE06, relaxed against r²SCAN": {"on_each_member's_sign": {"agree": 3, "disagree": 0}, "on_each_pair's_order": {"agree": 3, "disagree": 0}, "mean_difference": -0.197, "mean_absolute_difference_as_percent_of_the_mean_size": 22.2, "mean_absolute_difference_in_changes_between_members_as_percent_of_their_mean_size": 9.4}}}, {"quantity": "the mean over sites of the level (0/−1) from the conduction edge, in eV", "methods_and_checks": ["Plane-wave PAW DFT in our DFT code, in periodic amorphous cells of about 72 metal atoms that a learned potential quenched and r²SCAN relaxed. r²SCAN found the structures, and the hybrids are single points there. DD-PBE0 has 1/ε∞ of exact exchange, and HISS is a double range-separated hybrid. Each site is an O that was chosen at random, apart from its cell's others. \"HSE06, relaxed\" is no single point, but has each structure converged again in HSE06. At each charge DFT relaxed starting structures about the site. Where a first round of those gave a form of the wanted sort, with an even number of electrons, a learned potential proposed more. The lowest form of that sort was taken, which needn't be the lowest in the cell. Where hops were searched, it then settled, step by step, into any lower minimum that it reaches with its charge kept, either over less than 0.2 eV or, if that minimum is no hop away, by a way no higher than its lowest hop. The film wasn't annealed about it. At −2 the added O is an oxide ion like the rest, and is taken to be the one that is left over when all O are matched to the perfect film's sites by the least movement. At 0 two O are bonded, as a peroxide. The first starts lay within about 3.5 Å of the chosen O, and were followed wherever they relaxed to. The charge −1, which has one hole within 4.2 Å of the added O, was searched from their forms. A single hole counts as trapped if two atoms have at least 0.45 of its spin in r²SCAN, by Hirshfeld's moments. r²SCAN tends to spread a hole, and to distort the film too little about it. It may find none where a hybrid would, and the hybrids' single points may bind one too weakly. That, or a missed form, would make the correlation energy U too low. So a hole was also relaxed in HSE06 directly, with the metals pushed back from one O near the defect, and the spin set there. It began from r²SCAN's lowest minimum, or from the form with no hole, and r²SCAN's starts may include its result. In \"HSE06, relaxed\", levels and comparisons between sites take the lower of the two forms, unless that hole went over 4.2 Å away. Where it's over 0.1 eV the lower, those comparisons leave out the other methods' values that involve this charge, as a film's means always do. They leave out those values in every method where HSE06's hole didn't stay at the defect, and r²SCAN's lies over 0.2 eV above one that spread or went elsewhere. A formation energy has the Fermi level at the same method's conduction edge, counts O from ½O₂ at rest, and has Kumagai and Oba's correction for a charge's images. A level (q/q′) is the Fermi level at which those charges' lowest forms tie. Unless they say otherwise, levels are counted from the same method's conduction edge in the perfect cell, with its atoms at rest, so a positive one is in the band. The valence edge is that cell's highest filled level, and a level under it means that the holes would rather be in the band. Two charges' forms may lie at different places, and what is calculated from both then includes the energy of that move. A site that has no such form, as one that traps nothing, has no value. Two sites that lead to one form count once. The methods share their sites, so they can agree on a difference that is only the sites' scatter. At 30 sites of ten such defects in three compositions, r²SCAN's search was repeated with up to twice the starts and other random shakes. Of their 55 forms, 51 kept their energy within 0.05 eV. The other four differed by 0.3 to 0.5 eV (20 to 35% of r²SCAN's mean gap), two each way, so a search can miss a lower form. In cells four times as large, relaxed again in r²SCAN at the lower cutoff and with no new search, 55 formation energies moved by 0.13 eV, and 39 levels by 0.12 (root mean squares; both about 9% of that gap). Those of charged added O, of two holes and of two trapped electrons moved by up to 0.5. At the same structures, 16 r²SCAN levels differed in VASP by 0.04 eV, and 47 formation energies by 0.08 (root mean squares; 3 and 6% of that gap). From each method's conduction edge, 27 two-electron levels of added O, and of N, F or Cl in an O's place, lay on average 0.60 eV higher in r²SCAN than in the RPA with G₀W₀'s edge, and 0.42 higher in HSE06 (20 and 14% of G₀W₀'s gap). DD-PBE0's and HISS's differed from the RPA's by 2 and 4% of it (root mean squares). No energy or level of this defect in an amorphous film was compared with a measurement, so those and their trends with composition are unchecked. We found no sound measured energy of a peroxide of In, Ga or Zn. In crystals, the enthalpies of making Li₂O₂, SrO₂ and BaO₂ from their metals' oxides and O₂ were compared with measured ones, at 298 K and with r²SCAN's harmonic modes. HSE06's were too high by 0.29 eV for each added O (a root mean square; 49% of their size), which misses our bar of 0.2 eV, DD-PBE0's by 49%, HISS's by 41% and r²SCAN's by 27%. HSE06's changes between metals were off by 17% of the measured changes, within our bar of 50%. HSE06's gap of amorphous InGaZnO₄ is 21% under measured ones, and DD-PBE0's and HISS's are 8 to 9% over."], "members": [{"member": "In:Ga:Zn = 1:0:2, cooled at 10 K/ps", "note": "Over 14 of 14 sites, with a standard error of about 0.10. Hops were searched at 14 sites, which lets a form settle lower.", "HSE06, relaxed": -0.35}, {"member": "In:Ga:Zn = 1:1:2, cooled at 30 K/ps", "note": "Over 16 of 16 sites, with a standard error of about 0.10. Hops were searched at 15 sites, which lets a form settle lower.", "HSE06, relaxed": -0.69}, {"member": "In:Ga:Zn = 1:3:2, cooled at 10 K/ps", "note": "Over 15 of 16 sites, with a standard error of about 0.07. Hops were searched at 16 sites, which lets a form settle lower.", "HSE06, relaxed": -0.91}]}, {"quantity": "the mean over sites of the level (−1/−2) from the conduction edge, in eV", "methods_and_checks": ["Plane-wave PAW DFT in our DFT code, in periodic amorphous cells of about 72 metal atoms that a learned potential quenched and r²SCAN relaxed. r²SCAN found the structures, and the hybrids are single points there. DD-PBE0 has 1/ε∞ of exact exchange, and HISS is a double range-separated hybrid. Each site is an O that was chosen at random, apart from its cell's others. \"HSE06, relaxed\" is no single point, but has each structure converged again in HSE06. At each charge DFT relaxed starting structures about the site. Where a first round of those gave a form of the wanted sort, with an even number of electrons, a learned potential proposed more. The lowest form of that sort was taken, which needn't be the lowest in the cell. Where hops were searched, it then settled, step by step, into any lower minimum that it reaches with its charge kept, either over less than 0.2 eV or, if that minimum is no hop away, by a way no higher than its lowest hop. The film wasn't annealed about it. At −2 the added O is an oxide ion like the rest, and is taken to be the one that is left over when all O are matched to the perfect film's sites by the least movement. At 0 two O are bonded, as a peroxide. The first starts lay within about 3.5 Å of the chosen O, and were followed wherever they relaxed to. The charge −1, which has one hole within 4.2 Å of the added O, was searched from their forms. A single hole counts as trapped if two atoms have at least 0.45 of its spin in r²SCAN, by Hirshfeld's moments. r²SCAN tends to spread a hole, and to distort the film too little about it. It may find none where a hybrid would, and the hybrids' single points may bind one too weakly. That, or a missed form, would make the correlation energy U too low. So a hole was also relaxed in HSE06 directly, with the metals pushed back from one O near the defect, and the spin set there. It began from r²SCAN's lowest minimum, or from the form with no hole, and r²SCAN's starts may include its result. In \"HSE06, relaxed\", levels and comparisons between sites take the lower of the two forms, unless that hole went over 4.2 Å away. Where it's over 0.1 eV the lower, those comparisons leave out the other methods' values that involve this charge, as a film's means always do. They leave out those values in every method where HSE06's hole didn't stay at the defect, and r²SCAN's lies over 0.2 eV above one that spread or went elsewhere. A formation energy has the Fermi level at the same method's conduction edge, counts O from ½O₂ at rest, and has Kumagai and Oba's correction for a charge's images. A level (q/q′) is the Fermi level at which those charges' lowest forms tie. Unless they say otherwise, levels are counted from the same method's conduction edge in the perfect cell, with its atoms at rest, so a positive one is in the band. The valence edge is that cell's highest filled level, and a level under it means that the holes would rather be in the band. Two charges' forms may lie at different places, and what is calculated from both then includes the energy of that move. A site that has no such form, as one that traps nothing, has no value. Two sites that lead to one form count once. The methods share their sites, so they can agree on a difference that is only the sites' scatter. At 30 sites of ten such defects in three compositions, r²SCAN's search was repeated with up to twice the starts and other random shakes. Of their 55 forms, 51 kept their energy within 0.05 eV. The other four differed by 0.3 to 0.5 eV (20 to 35% of r²SCAN's mean gap), two each way, so a search can miss a lower form. In cells four times as large, relaxed again in r²SCAN at the lower cutoff and with no new search, 55 formation energies moved by 0.13 eV, and 39 levels by 0.12 (root mean squares; both about 9% of that gap). Those of charged added O, of two holes and of two trapped electrons moved by up to 0.5. At the same structures, 16 r²SCAN levels differed in VASP by 0.04 eV, and 47 formation energies by 0.08 (root mean squares; 3 and 6% of that gap). From each method's conduction edge, 27 two-electron levels of added O, and of N, F or Cl in an O's place, lay on average 0.60 eV higher in r²SCAN than in the RPA with G₀W₀'s edge, and 0.42 higher in HSE06 (20 and 14% of G₀W₀'s gap). DD-PBE0's and HISS's differed from the RPA's by 2 and 4% of it (root mean squares). No energy or level of this defect in an amorphous film was compared with a measurement, so those and their trends with composition are unchecked. We found no sound measured energy of a peroxide of In, Ga or Zn. In crystals, the enthalpies of making Li₂O₂, SrO₂ and BaO₂ from their metals' oxides and O₂ were compared with measured ones, at 298 K and with r²SCAN's harmonic modes. HSE06's were too high by 0.29 eV for each added O (a root mean square; 49% of their size), which misses our bar of 0.2 eV, DD-PBE0's by 49%, HISS's by 41% and r²SCAN's by 27%. HSE06's changes between metals were off by 17% of the measured changes, within our bar of 50%. HSE06's gap of amorphous InGaZnO₄ is 21% under measured ones, and DD-PBE0's and HISS's are 8 to 9% over."], "members": [{"member": "In:Ga:Zn = 1:0:2, cooled at 10 K/ps", "note": "Over 13 of 14 sites, with a standard error of about 0.07. Hops were searched at 14 sites, which lets a form settle lower.", "HSE06, relaxed": -1.21}, {"member": "In:Ga:Zn = 1:1:2, cooled at 30 K/ps", "note": "Over 13 of 16 sites, with a standard error of about 0.07. Hops were searched at 15 sites, which lets a form settle lower.", "HSE06, relaxed": -1.49}, {"member": "In:Ga:Zn = 1:3:2, cooled at 10 K/ps", "note": "Over 14 of 16 sites, with a standard error of about 0.07. Hops were searched at 16 sites, which lets a form settle lower.", "HSE06, relaxed": -1.76}]}, {"quantity": "the mean over sites of the level (0/−2) over the valence edge, in eV", "methods_and_checks": ["Plane-wave PAW DFT in our DFT code, in periodic amorphous cells of about 72 metal atoms that a learned potential quenched and r²SCAN relaxed. r²SCAN found the structures, and the hybrids are single points there. DD-PBE0 has 1/ε∞ of exact exchange, and HISS is a double range-separated hybrid. Each site is an O that was chosen at random, apart from its cell's others. \"HSE06, relaxed\" is no single point, but has each structure converged again in HSE06. At each charge DFT relaxed starting structures about the site. Where a first round of those gave a form of the wanted sort, with an even number of electrons, a learned potential proposed more. The lowest form of that sort was taken, which needn't be the lowest in the cell. Where hops were searched, it then settled, step by step, into any lower minimum that it reaches with its charge kept, either over less than 0.2 eV or, if that minimum is no hop away, by a way no higher than its lowest hop. The film wasn't annealed about it. At −2 the added O is an oxide ion like the rest, and is taken to be the one that is left over when all O are matched to the perfect film's sites by the least movement. At 0 two O are bonded, as a peroxide. The first starts lay within about 3.5 Å of the chosen O, and were followed wherever they relaxed to. The charge −1, which has one hole within 4.2 Å of the added O, was searched from their forms. A single hole counts as trapped if two atoms have at least 0.45 of its spin in r²SCAN, by Hirshfeld's moments. r²SCAN tends to spread a hole, and to distort the film too little about it. It may find none where a hybrid would, and the hybrids' single points may bind one too weakly. That, or a missed form, would make the correlation energy U too low. So a hole was also relaxed in HSE06 directly, with the metals pushed back from one O near the defect, and the spin set there. It began from r²SCAN's lowest minimum, or from the form with no hole, and r²SCAN's starts may include its result. In \"HSE06, relaxed\", levels and comparisons between sites take the lower of the two forms, unless that hole went over 4.2 Å away. Where it's over 0.1 eV the lower, those comparisons leave out the other methods' values that involve this charge, as a film's means always do. They leave out those values in every method where HSE06's hole didn't stay at the defect, and r²SCAN's lies over 0.2 eV above one that spread or went elsewhere. A formation energy has the Fermi level at the same method's conduction edge, counts O from ½O₂ at rest, and has Kumagai and Oba's correction for a charge's images. A level (q/q′) is the Fermi level at which those charges' lowest forms tie. Unless they say otherwise, levels are counted from the same method's conduction edge in the perfect cell, with its atoms at rest, so a positive one is in the band. The valence edge is that cell's highest filled level, and a level under it means that the holes would rather be in the band. Two charges' forms may lie at different places, and what is calculated from both then includes the energy of that move. A site that has no such form, as one that traps nothing, has no value. Two sites that lead to one form count once. The methods share their sites, so they can agree on a difference that is only the sites' scatter. At 30 sites of ten such defects in three compositions, r²SCAN's search was repeated with up to twice the starts and other random shakes. Of their 55 forms, 51 kept their energy within 0.05 eV. The other four differed by 0.3 to 0.5 eV (20 to 35% of r²SCAN's mean gap), two each way, so a search can miss a lower form. In cells four times as large, relaxed again in r²SCAN at the lower cutoff and with no new search, 55 formation energies moved by 0.13 eV, and 39 levels by 0.12 (root mean squares; both about 9% of that gap). Those of charged added O, of two holes and of two trapped electrons moved by up to 0.5. At the same structures, 16 r²SCAN levels differed in VASP by 0.04 eV, and 47 formation energies by 0.08 (root mean squares; 3 and 6% of that gap). From each method's conduction edge, 27 two-electron levels of added O, and of N, F or Cl in an O's place, lay on average 0.60 eV higher in r²SCAN than in the RPA with G₀W₀'s edge, and 0.42 higher in HSE06 (20 and 14% of G₀W₀'s gap). DD-PBE0's and HISS's differed from the RPA's by 2 and 4% of it (root mean squares). No energy or level of this defect in an amorphous film was compared with a measurement, so those and their trends with composition are unchecked. We found no sound measured energy of a peroxide of In, Ga or Zn. In crystals, the enthalpies of making Li₂O₂, SrO₂ and BaO₂ from their metals' oxides and O₂ were compared with measured ones, at 298 K and with r²SCAN's harmonic modes. HSE06's were too high by 0.29 eV for each added O (a root mean square; 49% of their size), which misses our bar of 0.2 eV, DD-PBE0's by 49%, HISS's by 41% and r²SCAN's by 27%. HSE06's changes between metals were off by 17% of the measured changes, within our bar of 50%. HSE06's gap of amorphous InGaZnO₄ is 21% under measured ones, and DD-PBE0's and HISS's are 8 to 9% over."], "members": [{"member": "In:Ga:Zn = 1:0:2, cooled at 10 K/ps", "note": "Over 14 of 14 sites, with a standard error of about 0.06. Hops were searched at 14 sites, which lets a form settle lower.", "r²SCAN": 0.34, "HSE06": 1.3, "DD-PBE0": 1.68, "HISS": 1.78, "HSE06, relaxed": 1.33}, {"member": "In:Ga:Zn = 1:1:2, cooled at 30 K/ps", "note": "Over 15 of 16 sites, with a standard error of about 0.07. Hops were searched at 15 sites, which lets a form settle lower.", "r²SCAN": 0.44, "HSE06": 1.38, "DD-PBE0": 1.94, "HISS": 1.86, "HSE06, relaxed": 1.4}, {"member": "In:Ga:Zn = 1:3:2, cooled at 10 K/ps", "note": "Over 16 of 16 sites, with a standard error of about 0.06. Hops were searched at 16 sites, which lets a form settle lower.", "r²SCAN": 0.52, "HSE06": 1.51, "DD-PBE0": 2.16, "HISS": 2.03, "HSE06, relaxed": 1.54}], "agreement": {"margin": 0.1, "all methods": {"on_each_member's_sign": {"agree": 3, "disagree": 0}, "on_each_pair's_order": {"agree": 1, "disagree": 0, "too_close_to_tell": 2}}, "HSE06 against r²SCAN": {"on_each_member's_sign": {"agree": 3, "disagree": 0}, "on_each_pair's_order": {"agree": 1, "disagree": 0, "too_close_to_tell": 2}, "mean_difference": 0.963, "mean_absolute_difference_as_percent_of_the_mean_size": 222.3, "mean_absolute_difference_in_changes_between_members_as_percent_of_their_mean_size": 27.8}, "DD-PBE0 against r²SCAN": {"on_each_member's_sign": {"agree": 3, "disagree": 0}, "on_each_pair's_order": {"agree": 1, "disagree": 0, "too_close_to_tell": 2}, "mean_difference": 1.49, "mean_absolute_difference_as_percent_of_the_mean_size": 344.6, "mean_absolute_difference_in_changes_between_members_as_percent_of_their_mean_size": 166.7}, "HISS against r²SCAN": {"on_each_member's_sign": {"agree": 3, "disagree": 0}, "on_each_pair's_order": {"agree": 1, "disagree": 0, "too_close_to_tell": 2}, "mean_difference": 1.46, "mean_absolute_difference_as_percent_of_the_mean_size": 336.2, "mean_absolute_difference_in_changes_between_members_as_percent_of_their_mean_size": 50.0}, "HSE06, relaxed against r²SCAN": {"on_each_member's_sign": {"agree": 3, "disagree": 0}, "on_each_pair's_order": {"agree": 1, "disagree": 0, "too_close_to_tell": 2}, "mean_difference": 0.99, "mean_absolute_difference_as_percent_of_the_mean_size": 228.5, "mean_absolute_difference_in_changes_between_members_as_percent_of_their_mean_size": 33.3}}}, {"quantity": "the mean over sites of the level (0/−1) over the valence edge, in eV", "methods_and_checks": ["Plane-wave PAW DFT in our DFT code, in periodic amorphous cells of about 72 metal atoms that a learned potential quenched and r²SCAN relaxed. r²SCAN found the structures, and the hybrids are single points there. DD-PBE0 has 1/ε∞ of exact exchange, and HISS is a double range-separated hybrid. Each site is an O that was chosen at random, apart from its cell's others. \"HSE06, relaxed\" is no single point, but has each structure converged again in HSE06. At each charge DFT relaxed starting structures about the site. Where a first round of those gave a form of the wanted sort, with an even number of electrons, a learned potential proposed more. The lowest form of that sort was taken, which needn't be the lowest in the cell. Where hops were searched, it then settled, step by step, into any lower minimum that it reaches with its charge kept, either over less than 0.2 eV or, if that minimum is no hop away, by a way no higher than its lowest hop. The film wasn't annealed about it. At −2 the added O is an oxide ion like the rest, and is taken to be the one that is left over when all O are matched to the perfect film's sites by the least movement. At 0 two O are bonded, as a peroxide. The first starts lay within about 3.5 Å of the chosen O, and were followed wherever they relaxed to. The charge −1, which has one hole within 4.2 Å of the added O, was searched from their forms. A single hole counts as trapped if two atoms have at least 0.45 of its spin in r²SCAN, by Hirshfeld's moments. r²SCAN tends to spread a hole, and to distort the film too little about it. It may find none where a hybrid would, and the hybrids' single points may bind one too weakly. That, or a missed form, would make the correlation energy U too low. So a hole was also relaxed in HSE06 directly, with the metals pushed back from one O near the defect, and the spin set there. It began from r²SCAN's lowest minimum, or from the form with no hole, and r²SCAN's starts may include its result. In \"HSE06, relaxed\", levels and comparisons between sites take the lower of the two forms, unless that hole went over 4.2 Å away. Where it's over 0.1 eV the lower, those comparisons leave out the other methods' values that involve this charge, as a film's means always do. They leave out those values in every method where HSE06's hole didn't stay at the defect, and r²SCAN's lies over 0.2 eV above one that spread or went elsewhere. A formation energy has the Fermi level at the same method's conduction edge, counts O from ½O₂ at rest, and has Kumagai and Oba's correction for a charge's images. A level (q/q′) is the Fermi level at which those charges' lowest forms tie. Unless they say otherwise, levels are counted from the same method's conduction edge in the perfect cell, with its atoms at rest, so a positive one is in the band. The valence edge is that cell's highest filled level, and a level under it means that the holes would rather be in the band. Two charges' forms may lie at different places, and what is calculated from both then includes the energy of that move. A site that has no such form, as one that traps nothing, has no value. Two sites that lead to one form count once. The methods share their sites, so they can agree on a difference that is only the sites' scatter. At 30 sites of ten such defects in three compositions, r²SCAN's search was repeated with up to twice the starts and other random shakes. Of their 55 forms, 51 kept their energy within 0.05 eV. The other four differed by 0.3 to 0.5 eV (20 to 35% of r²SCAN's mean gap), two each way, so a search can miss a lower form. In cells four times as large, relaxed again in r²SCAN at the lower cutoff and with no new search, 55 formation energies moved by 0.13 eV, and 39 levels by 0.12 (root mean squares; both about 9% of that gap). Those of charged added O, of two holes and of two trapped electrons moved by up to 0.5. At the same structures, 16 r²SCAN levels differed in VASP by 0.04 eV, and 47 formation energies by 0.08 (root mean squares; 3 and 6% of that gap). From each method's conduction edge, 27 two-electron levels of added O, and of N, F or Cl in an O's place, lay on average 0.60 eV higher in r²SCAN than in the RPA with G₀W₀'s edge, and 0.42 higher in HSE06 (20 and 14% of G₀W₀'s gap). DD-PBE0's and HISS's differed from the RPA's by 2 and 4% of it (root mean squares). No energy or level of this defect in an amorphous film was compared with a measurement, so those and their trends with composition are unchecked. We found no sound measured energy of a peroxide of In, Ga or Zn. In crystals, the enthalpies of making Li₂O₂, SrO₂ and BaO₂ from their metals' oxides and O₂ were compared with measured ones, at 298 K and with r²SCAN's harmonic modes. HSE06's were too high by 0.29 eV for each added O (a root mean square; 49% of their size), which misses our bar of 0.2 eV, DD-PBE0's by 49%, HISS's by 41% and r²SCAN's by 27%. HSE06's changes between metals were off by 17% of the measured changes, within our bar of 50%. HSE06's gap of amorphous InGaZnO₄ is 21% under measured ones, and DD-PBE0's and HISS's are 8 to 9% over."], "members": [{"member": "In:Ga:Zn = 1:0:2, cooled at 10 K/ps", "note": "Over 14 of 14 sites, with a standard error of about 0.10. Hops were searched at 14 sites, which lets a form settle lower.", "HSE06, relaxed": 1.77}, {"member": "In:Ga:Zn = 1:1:2, cooled at 30 K/ps", "note": "Over 16 of 16 sites, with a standard error of about 0.11. Hops were searched at 15 sites, which lets a form settle lower.", "HSE06, relaxed": 1.83}, {"member": "In:Ga:Zn = 1:3:2, cooled at 10 K/ps", "note": "Over 15 of 16 sites, with a standard error of about 0.08. Hops were searched at 16 sites, which lets a form settle lower.", "HSE06, relaxed": 1.97}]}, {"quantity": "the mean over sites of the level (−1/−2) over the valence edge, in eV", "methods_and_checks": ["Plane-wave PAW DFT in our DFT code, in periodic amorphous cells of about 72 metal atoms that a learned potential quenched and r²SCAN relaxed. r²SCAN found the structures, and the hybrids are single points there. DD-PBE0 has 1/ε∞ of exact exchange, and HISS is a double range-separated hybrid. Each site is an O that was chosen at random, apart from its cell's others. \"HSE06, relaxed\" is no single point, but has each structure converged again in HSE06. At each charge DFT relaxed starting structures about the site. Where a first round of those gave a form of the wanted sort, with an even number of electrons, a learned potential proposed more. The lowest form of that sort was taken, which needn't be the lowest in the cell. Where hops were searched, it then settled, step by step, into any lower minimum that it reaches with its charge kept, either over less than 0.2 eV or, if that minimum is no hop away, by a way no higher than its lowest hop. The film wasn't annealed about it. At −2 the added O is an oxide ion like the rest, and is taken to be the one that is left over when all O are matched to the perfect film's sites by the least movement. At 0 two O are bonded, as a peroxide. The first starts lay within about 3.5 Å of the chosen O, and were followed wherever they relaxed to. The charge −1, which has one hole within 4.2 Å of the added O, was searched from their forms. A single hole counts as trapped if two atoms have at least 0.45 of its spin in r²SCAN, by Hirshfeld's moments. r²SCAN tends to spread a hole, and to distort the film too little about it. It may find none where a hybrid would, and the hybrids' single points may bind one too weakly. That, or a missed form, would make the correlation energy U too low. So a hole was also relaxed in HSE06 directly, with the metals pushed back from one O near the defect, and the spin set there. It began from r²SCAN's lowest minimum, or from the form with no hole, and r²SCAN's starts may include its result. In \"HSE06, relaxed\", levels and comparisons between sites take the lower of the two forms, unless that hole went over 4.2 Å away. Where it's over 0.1 eV the lower, those comparisons leave out the other methods' values that involve this charge, as a film's means always do. They leave out those values in every method where HSE06's hole didn't stay at the defect, and r²SCAN's lies over 0.2 eV above one that spread or went elsewhere. A formation energy has the Fermi level at the same method's conduction edge, counts O from ½O₂ at rest, and has Kumagai and Oba's correction for a charge's images. A level (q/q′) is the Fermi level at which those charges' lowest forms tie. Unless they say otherwise, levels are counted from the same method's conduction edge in the perfect cell, with its atoms at rest, so a positive one is in the band. The valence edge is that cell's highest filled level, and a level under it means that the holes would rather be in the band. Two charges' forms may lie at different places, and what is calculated from both then includes the energy of that move. A site that has no such form, as one that traps nothing, has no value. Two sites that lead to one form count once. The methods share their sites, so they can agree on a difference that is only the sites' scatter. At 30 sites of ten such defects in three compositions, r²SCAN's search was repeated with up to twice the starts and other random shakes. Of their 55 forms, 51 kept their energy within 0.05 eV. The other four differed by 0.3 to 0.5 eV (20 to 35% of r²SCAN's mean gap), two each way, so a search can miss a lower form. In cells four times as large, relaxed again in r²SCAN at the lower cutoff and with no new search, 55 formation energies moved by 0.13 eV, and 39 levels by 0.12 (root mean squares; both about 9% of that gap). Those of charged added O, of two holes and of two trapped electrons moved by up to 0.5. At the same structures, 16 r²SCAN levels differed in VASP by 0.04 eV, and 47 formation energies by 0.08 (root mean squares; 3 and 6% of that gap). From each method's conduction edge, 27 two-electron levels of added O, and of N, F or Cl in an O's place, lay on average 0.60 eV higher in r²SCAN than in the RPA with G₀W₀'s edge, and 0.42 higher in HSE06 (20 and 14% of G₀W₀'s gap). DD-PBE0's and HISS's differed from the RPA's by 2 and 4% of it (root mean squares). No energy or level of this defect in an amorphous film was compared with a measurement, so those and their trends with composition are unchecked. We found no sound measured energy of a peroxide of In, Ga or Zn. In crystals, the enthalpies of making Li₂O₂, SrO₂ and BaO₂ from their metals' oxides and O₂ were compared with measured ones, at 298 K and with r²SCAN's harmonic modes. HSE06's were too high by 0.29 eV for each added O (a root mean square; 49% of their size), which misses our bar of 0.2 eV, DD-PBE0's by 49%, HISS's by 41% and r²SCAN's by 27%. HSE06's changes between metals were off by 17% of the measured changes, within our bar of 50%. HSE06's gap of amorphous InGaZnO₄ is 21% under measured ones, and DD-PBE0's and HISS's are 8 to 9% over."], "members": [{"member": "In:Ga:Zn = 1:0:2, cooled at 10 K/ps", "note": "Over 13 of 14 sites, with a standard error of about 0.06. Hops were searched at 14 sites, which lets a form settle lower.", "HSE06, relaxed": 0.9}, {"member": "In:Ga:Zn = 1:1:2, cooled at 30 K/ps", "note": "Over 13 of 16 sites, with a standard error of about 0.07. Hops were searched at 15 sites, which lets a form settle lower.", "HSE06, relaxed": 1.03}, {"member": "In:Ga:Zn = 1:3:2, cooled at 10 K/ps", "note": "Over 14 of 16 sites, with a standard error of about 0.07. Hops were searched at 16 sites, which lets a form settle lower.", "HSE06, relaxed": 1.13}]}, {"quantity": "the mean over sites of the correlation energy U, which is the second electron's level less the first's, in eV", "methods_and_checks": ["Plane-wave PAW DFT in our DFT code, in periodic amorphous cells of about 72 metal atoms that a learned potential quenched and r²SCAN relaxed. r²SCAN found the structures, and the hybrids are single points there. DD-PBE0 has 1/ε∞ of exact exchange, and HISS is a double range-separated hybrid. Each site is an O that was chosen at random, apart from its cell's others. \"HSE06, relaxed\" is no single point, but has each structure converged again in HSE06. At each charge DFT relaxed starting structures about the site. Where a first round of those gave a form of the wanted sort, with an even number of electrons, a learned potential proposed more. The lowest form of that sort was taken, which needn't be the lowest in the cell. Where hops were searched, it then settled, step by step, into any lower minimum that it reaches with its charge kept, either over less than 0.2 eV or, if that minimum is no hop away, by a way no higher than its lowest hop. The film wasn't annealed about it. At −2 the added O is an oxide ion like the rest, and is taken to be the one that is left over when all O are matched to the perfect film's sites by the least movement. At 0 two O are bonded, as a peroxide. The first starts lay within about 3.5 Å of the chosen O, and were followed wherever they relaxed to. The charge −1, which has one hole within 4.2 Å of the added O, was searched from their forms. A single hole counts as trapped if two atoms have at least 0.45 of its spin in r²SCAN, by Hirshfeld's moments. r²SCAN tends to spread a hole, and to distort the film too little about it. It may find none where a hybrid would, and the hybrids' single points may bind one too weakly. That, or a missed form, would make the correlation energy U too low. So a hole was also relaxed in HSE06 directly, with the metals pushed back from one O near the defect, and the spin set there. It began from r²SCAN's lowest minimum, or from the form with no hole, and r²SCAN's starts may include its result. In \"HSE06, relaxed\", levels and comparisons between sites take the lower of the two forms, unless that hole went over 4.2 Å away. Where it's over 0.1 eV the lower, those comparisons leave out the other methods' values that involve this charge, as a film's means always do. They leave out those values in every method where HSE06's hole didn't stay at the defect, and r²SCAN's lies over 0.2 eV above one that spread or went elsewhere. A formation energy has the Fermi level at the same method's conduction edge, counts O from ½O₂ at rest, and has Kumagai and Oba's correction for a charge's images. A level (q/q′) is the Fermi level at which those charges' lowest forms tie. Unless they say otherwise, levels are counted from the same method's conduction edge in the perfect cell, with its atoms at rest, so a positive one is in the band. The valence edge is that cell's highest filled level, and a level under it means that the holes would rather be in the band. Two charges' forms may lie at different places, and what is calculated from both then includes the energy of that move. A site that has no such form, as one that traps nothing, has no value. Two sites that lead to one form count once. The methods share their sites, so they can agree on a difference that is only the sites' scatter. At 30 sites of ten such defects in three compositions, r²SCAN's search was repeated with up to twice the starts and other random shakes. Of their 55 forms, 51 kept their energy within 0.05 eV. The other four differed by 0.3 to 0.5 eV (20 to 35% of r²SCAN's mean gap), two each way, so a search can miss a lower form. In cells four times as large, relaxed again in r²SCAN at the lower cutoff and with no new search, 55 formation energies moved by 0.13 eV, and 39 levels by 0.12 (root mean squares; both about 9% of that gap). Those of charged added O, of two holes and of two trapped electrons moved by up to 0.5. At the same structures, 16 r²SCAN levels differed in VASP by 0.04 eV, and 47 formation energies by 0.08 (root mean squares; 3 and 6% of that gap). From each method's conduction edge, 27 two-electron levels of added O, and of N, F or Cl in an O's place, lay on average 0.60 eV higher in r²SCAN than in the RPA with G₀W₀'s edge, and 0.42 higher in HSE06 (20 and 14% of G₀W₀'s gap). DD-PBE0's and HISS's differed from the RPA's by 2 and 4% of it (root mean squares). No energy or level of this defect in an amorphous film was compared with a measurement, so those and their trends with composition are unchecked. We found no sound measured energy of a peroxide of In, Ga or Zn. In crystals, the enthalpies of making Li₂O₂, SrO₂ and BaO₂ from their metals' oxides and O₂ were compared with measured ones, at 298 K and with r²SCAN's harmonic modes. HSE06's were too high by 0.29 eV for each added O (a root mean square; 49% of their size), which misses our bar of 0.2 eV, DD-PBE0's by 49%, HISS's by 41% and r²SCAN's by 27%. HSE06's changes between metals were off by 17% of the measured changes, within our bar of 50%. HSE06's gap of amorphous InGaZnO₄ is 21% under measured ones, and DD-PBE0's and HISS's are 8 to 9% over."], "members": [{"member": "In:Ga:Zn = 1:0:2, cooled at 10 K/ps", "note": "Over 14 of 14 sites, with a standard error of about 0.11. Hops were searched at 14 sites, which lets a form settle lower.", "HSE06, relaxed": -0.87}, {"member": "In:Ga:Zn = 1:1:2, cooled at 30 K/ps", "note": "Over 15 of 16 sites, with a standard error of about 0.09. Hops were searched at 15 sites, which lets a form settle lower.", "HSE06, relaxed": -0.75}, {"member": "In:Ga:Zn = 1:3:2, cooled at 10 K/ps", "note": "Over 15 of 16 sites, with a standard error of about 0.08. Hops were searched at 16 sites, which lets a form settle lower.", "HSE06, relaxed": -0.83}]}, {"quantity": "the mean over sites of the formation energy at charge 0, in eV", "methods_and_checks": ["Plane-wave PAW DFT in our DFT code, in periodic amorphous cells of about 72 metal atoms that a learned potential quenched and r²SCAN relaxed. r²SCAN found the structures, and the hybrids are single points there. DD-PBE0 has 1/ε∞ of exact exchange, and HISS is a double range-separated hybrid. Each site is an O that was chosen at random, apart from its cell's others. \"HSE06, relaxed\" is no single point, but has each structure converged again in HSE06. At each charge DFT relaxed starting structures about the site. Where a first round of those gave a form of the wanted sort, with an even number of electrons, a learned potential proposed more. The lowest form of that sort was taken, which needn't be the lowest in the cell. Where hops were searched, it then settled, step by step, into any lower minimum that it reaches with its charge kept, either over less than 0.2 eV or, if that minimum is no hop away, by a way no higher than its lowest hop. The film wasn't annealed about it. At −2 the added O is an oxide ion like the rest, and is taken to be the one that is left over when all O are matched to the perfect film's sites by the least movement. At 0 two O are bonded, as a peroxide. The first starts lay within about 3.5 Å of the chosen O, and were followed wherever they relaxed to. The charge −1, which has one hole within 4.2 Å of the added O, was searched from their forms. A single hole counts as trapped if two atoms have at least 0.45 of its spin in r²SCAN, by Hirshfeld's moments. r²SCAN tends to spread a hole, and to distort the film too little about it. It may find none where a hybrid would, and the hybrids' single points may bind one too weakly. That, or a missed form, would make the correlation energy U too low. So a hole was also relaxed in HSE06 directly, with the metals pushed back from one O near the defect, and the spin set there. It began from r²SCAN's lowest minimum, or from the form with no hole, and r²SCAN's starts may include its result. In \"HSE06, relaxed\", levels and comparisons between sites take the lower of the two forms, unless that hole went over 4.2 Å away. Where it's over 0.1 eV the lower, those comparisons leave out the other methods' values that involve this charge, as a film's means always do. They leave out those values in every method where HSE06's hole didn't stay at the defect, and r²SCAN's lies over 0.2 eV above one that spread or went elsewhere. A formation energy has the Fermi level at the same method's conduction edge, counts O from ½O₂ at rest, and has Kumagai and Oba's correction for a charge's images. A level (q/q′) is the Fermi level at which those charges' lowest forms tie. Unless they say otherwise, levels are counted from the same method's conduction edge in the perfect cell, with its atoms at rest, so a positive one is in the band. The valence edge is that cell's highest filled level, and a level under it means that the holes would rather be in the band. Two charges' forms may lie at different places, and what is calculated from both then includes the energy of that move. A site that has no such form, as one that traps nothing, has no value. Two sites that lead to one form count once. The methods share their sites, so they can agree on a difference that is only the sites' scatter. At 30 sites of ten such defects in three compositions, r²SCAN's search was repeated with up to twice the starts and other random shakes. Of their 55 forms, 51 kept their energy within 0.05 eV. The other four differed by 0.3 to 0.5 eV (20 to 35% of r²SCAN's mean gap), two each way, so a search can miss a lower form. In cells four times as large, relaxed again in r²SCAN at the lower cutoff and with no new search, 55 formation energies moved by 0.13 eV, and 39 levels by 0.12 (root mean squares; both about 9% of that gap). Those of charged added O, of two holes and of two trapped electrons moved by up to 0.5. At the same structures, 16 r²SCAN levels differed in VASP by 0.04 eV, and 47 formation energies by 0.08 (root mean squares; 3 and 6% of that gap). From each method's conduction edge, 27 two-electron levels of added O, and of N, F or Cl in an O's place, lay on average 0.60 eV higher in r²SCAN than in the RPA with G₀W₀'s edge, and 0.42 higher in HSE06 (20 and 14% of G₀W₀'s gap). DD-PBE0's and HISS's differed from the RPA's by 2 and 4% of it (root mean squares). No energy or level of this defect in an amorphous film was compared with a measurement, so those and their trends with composition are unchecked. We found no sound measured energy of a peroxide of In, Ga or Zn. In crystals, the enthalpies of making Li₂O₂, SrO₂ and BaO₂ from their metals' oxides and O₂ were compared with measured ones, at 298 K and with r²SCAN's harmonic modes. HSE06's were too high by 0.29 eV for each added O (a root mean square; 49% of their size), which misses our bar of 0.2 eV, DD-PBE0's by 49%, HISS's by 41% and r²SCAN's by 27%. HSE06's changes between metals were off by 17% of the measured changes, within our bar of 50%. HSE06's gap of amorphous InGaZnO₄ is 21% under measured ones, and DD-PBE0's and HISS's are 8 to 9% over."], "members": [{"member": "In:Ga:Zn = 1:0:2, cooled at 10 K/ps", "note": "Over 14 of 14 sites, with a standard error of about 0.06. Hops were searched at 14 sites, which lets a form settle lower.", "r²SCAN": 0.62, "HSE06": 0.79, "DD-PBE0": 0.78, "HISS": 0.67, "HSE06, relaxed": 0.78}, {"member": "In:Ga:Zn = 1:1:2, cooled at 30 K/ps", "note": "Over 15 of 16 sites, with a standard error of about 0.05. Hops were searched at 15 sites, which lets a form settle lower.", "r²SCAN": 0.74, "HSE06": 0.94, "DD-PBE0": 0.93, "HISS": 0.89, "HSE06, relaxed": 0.93}, {"member": "In:Ga:Zn = 1:3:2, cooled at 10 K/ps", "note": "Over 16 of 16 sites, with a standard error of about 0.05. Hops were searched at 16 sites, which lets a form settle lower.", "r²SCAN": 0.85, "HSE06": 1.02, "DD-PBE0": 1.01, "HISS": 0.96, "HSE06, relaxed": 1.01}], "agreement": {"margin": 0.09, "all methods": {"on_each_member's_sign": {"agree": 3, "disagree": 0}, "on_each_pair's_order": {"agree": 2, "disagree": 0, "too_close_to_tell": 1}}, "HSE06 against r²SCAN": {"on_each_member's_sign": {"agree": 3, "disagree": 0}, "on_each_pair's_order": {"agree": 2, "disagree": 0, "too_close_to_tell": 1}, "mean_difference": 0.18, "mean_absolute_difference_as_percent_of_the_mean_size": 24.4, "mean_absolute_difference_in_changes_between_members_as_percent_of_their_mean_size": 13.0}, "DD-PBE0 against r²SCAN": {"on_each_member's_sign": {"agree": 3, "disagree": 0}, "on_each_pair's_order": {"agree": 2, "disagree": 0, "too_close_to_tell": 1}, "mean_difference": 0.17, "mean_absolute_difference_as_percent_of_the_mean_size": 23.1, "mean_absolute_difference_in_changes_between_members_as_percent_of_their_mean_size": 13.0}, "HISS against r²SCAN": {"on_each_member's_sign": {"agree": 3, "disagree": 0}, "on_each_pair's_order": {"agree": 2, "disagree": 0, "too_close_to_tell": 1}, "mean_difference": 0.103, "mean_absolute_difference_as_percent_of_the_mean_size": 14.0, "mean_absolute_difference_in_changes_between_members_as_percent_of_their_mean_size": 43.5}, "HSE06, relaxed against r²SCAN": {"on_each_member's_sign": {"agree": 3, "disagree": 0}, "on_each_pair's_order": {"agree": 2, "disagree": 0, "too_close_to_tell": 1}, "mean_difference": 0.17, "mean_absolute_difference_as_percent_of_the_mean_size": 23.1, "mean_absolute_difference_in_changes_between_members_as_percent_of_their_mean_size": 13.0}}}, {"quantity": "the mean over sites of the formation energy at charge −1, in eV", "methods_and_checks": ["Plane-wave PAW DFT in our DFT code, in periodic amorphous cells of about 72 metal atoms that a learned potential quenched and r²SCAN relaxed. r²SCAN found the structures, and the hybrids are single points there. DD-PBE0 has 1/ε∞ of exact exchange, and HISS is a double range-separated hybrid. Each site is an O that was chosen at random, apart from its cell's others. \"HSE06, relaxed\" is no single point, but has each structure converged again in HSE06. At each charge DFT relaxed starting structures about the site. Where a first round of those gave a form of the wanted sort, with an even number of electrons, a learned potential proposed more. The lowest form of that sort was taken, which needn't be the lowest in the cell. Where hops were searched, it then settled, step by step, into any lower minimum that it reaches with its charge kept, either over less than 0.2 eV or, if that minimum is no hop away, by a way no higher than its lowest hop. The film wasn't annealed about it. At −2 the added O is an oxide ion like the rest, and is taken to be the one that is left over when all O are matched to the perfect film's sites by the least movement. At 0 two O are bonded, as a peroxide. The first starts lay within about 3.5 Å of the chosen O, and were followed wherever they relaxed to. The charge −1, which has one hole within 4.2 Å of the added O, was searched from their forms. A single hole counts as trapped if two atoms have at least 0.45 of its spin in r²SCAN, by Hirshfeld's moments. r²SCAN tends to spread a hole, and to distort the film too little about it. It may find none where a hybrid would, and the hybrids' single points may bind one too weakly. That, or a missed form, would make the correlation energy U too low. So a hole was also relaxed in HSE06 directly, with the metals pushed back from one O near the defect, and the spin set there. It began from r²SCAN's lowest minimum, or from the form with no hole, and r²SCAN's starts may include its result. In \"HSE06, relaxed\", levels and comparisons between sites take the lower of the two forms, unless that hole went over 4.2 Å away. Where it's over 0.1 eV the lower, those comparisons leave out the other methods' values that involve this charge, as a film's means always do. They leave out those values in every method where HSE06's hole didn't stay at the defect, and r²SCAN's lies over 0.2 eV above one that spread or went elsewhere. A formation energy has the Fermi level at the same method's conduction edge, counts O from ½O₂ at rest, and has Kumagai and Oba's correction for a charge's images. A level (q/q′) is the Fermi level at which those charges' lowest forms tie. Unless they say otherwise, levels are counted from the same method's conduction edge in the perfect cell, with its atoms at rest, so a positive one is in the band. The valence edge is that cell's highest filled level, and a level under it means that the holes would rather be in the band. Two charges' forms may lie at different places, and what is calculated from both then includes the energy of that move. A site that has no such form, as one that traps nothing, has no value. Two sites that lead to one form count once. The methods share their sites, so they can agree on a difference that is only the sites' scatter. At 30 sites of ten such defects in three compositions, r²SCAN's search was repeated with up to twice the starts and other random shakes. Of their 55 forms, 51 kept their energy within 0.05 eV. The other four differed by 0.3 to 0.5 eV (20 to 35% of r²SCAN's mean gap), two each way, so a search can miss a lower form. In cells four times as large, relaxed again in r²SCAN at the lower cutoff and with no new search, 55 formation energies moved by 0.13 eV, and 39 levels by 0.12 (root mean squares; both about 9% of that gap). Those of charged added O, of two holes and of two trapped electrons moved by up to 0.5. At the same structures, 16 r²SCAN levels differed in VASP by 0.04 eV, and 47 formation energies by 0.08 (root mean squares; 3 and 6% of that gap). From each method's conduction edge, 27 two-electron levels of added O, and of N, F or Cl in an O's place, lay on average 0.60 eV higher in r²SCAN than in the RPA with G₀W₀'s edge, and 0.42 higher in HSE06 (20 and 14% of G₀W₀'s gap). DD-PBE0's and HISS's differed from the RPA's by 2 and 4% of it (root mean squares). No energy or level of this defect in an amorphous film was compared with a measurement, so those and their trends with composition are unchecked. We found no sound measured energy of a peroxide of In, Ga or Zn. In crystals, the enthalpies of making Li₂O₂, SrO₂ and BaO₂ from their metals' oxides and O₂ were compared with measured ones, at 298 K and with r²SCAN's harmonic modes. HSE06's were too high by 0.29 eV for each added O (a root mean square; 49% of their size), which misses our bar of 0.2 eV, DD-PBE0's by 49%, HISS's by 41% and r²SCAN's by 27%. HSE06's changes between metals were off by 17% of the measured changes, within our bar of 50%. HSE06's gap of amorphous InGaZnO₄ is 21% under measured ones, and DD-PBE0's and HISS's are 8 to 9% over."], "members": [{"member": "In:Ga:Zn = 1:0:2, cooled at 10 K/ps", "note": "Over 13 of 14 sites, with a standard error of about 0.08. Hops were searched at 14 sites, which lets a form settle lower.", "HSE06, relaxed": 0.45}, {"member": "In:Ga:Zn = 1:1:2, cooled at 30 K/ps", "note": "Over 14 of 16 sites, with a standard error of about 0.09. Hops were searched at 15 sites, which lets a form settle lower.", "HSE06, relaxed": 0.3}, {"member": "In:Ga:Zn = 1:3:2, cooled at 10 K/ps", "note": "Over 14 of 16 sites, with a standard error of about 0.07. Hops were searched at 16 sites, which lets a form settle lower.", "HSE06, relaxed": 0.07}]}, {"quantity": "the mean over sites of the formation energy at charge −2, in eV", "methods_and_checks": ["Plane-wave PAW DFT in our DFT code, in periodic amorphous cells of about 72 metal atoms that a learned potential quenched and r²SCAN relaxed. r²SCAN found the structures, and the hybrids are single points there. DD-PBE0 has 1/ε∞ of exact exchange, and HISS is a double range-separated hybrid. Each site is an O that was chosen at random, apart from its cell's others. \"HSE06, relaxed\" is no single point, but has each structure converged again in HSE06. At each charge DFT relaxed starting structures about the site. Where a first round of those gave a form of the wanted sort, with an even number of electrons, a learned potential proposed more. The lowest form of that sort was taken, which needn't be the lowest in the cell. Where hops were searched, it then settled, step by step, into any lower minimum that it reaches with its charge kept, either over less than 0.2 eV or, if that minimum is no hop away, by a way no higher than its lowest hop. The film wasn't annealed about it. At −2 the added O is an oxide ion like the rest, and is taken to be the one that is left over when all O are matched to the perfect film's sites by the least movement. At 0 two O are bonded, as a peroxide. The first starts lay within about 3.5 Å of the chosen O, and were followed wherever they relaxed to. The charge −1, which has one hole within 4.2 Å of the added O, was searched from their forms. A single hole counts as trapped if two atoms have at least 0.45 of its spin in r²SCAN, by Hirshfeld's moments. r²SCAN tends to spread a hole, and to distort the film too little about it. It may find none where a hybrid would, and the hybrids' single points may bind one too weakly. That, or a missed form, would make the correlation energy U too low. So a hole was also relaxed in HSE06 directly, with the metals pushed back from one O near the defect, and the spin set there. It began from r²SCAN's lowest minimum, or from the form with no hole, and r²SCAN's starts may include its result. In \"HSE06, relaxed\", levels and comparisons between sites take the lower of the two forms, unless that hole went over 4.2 Å away. Where it's over 0.1 eV the lower, those comparisons leave out the other methods' values that involve this charge, as a film's means always do. They leave out those values in every method where HSE06's hole didn't stay at the defect, and r²SCAN's lies over 0.2 eV above one that spread or went elsewhere. A formation energy has the Fermi level at the same method's conduction edge, counts O from ½O₂ at rest, and has Kumagai and Oba's correction for a charge's images. A level (q/q′) is the Fermi level at which those charges' lowest forms tie. Unless they say otherwise, levels are counted from the same method's conduction edge in the perfect cell, with its atoms at rest, so a positive one is in the band. The valence edge is that cell's highest filled level, and a level under it means that the holes would rather be in the band. Two charges' forms may lie at different places, and what is calculated from both then includes the energy of that move. A site that has no such form, as one that traps nothing, has no value. Two sites that lead to one form count once. The methods share their sites, so they can agree on a difference that is only the sites' scatter. At 30 sites of ten such defects in three compositions, r²SCAN's search was repeated with up to twice the starts and other random shakes. Of their 55 forms, 51 kept their energy within 0.05 eV. The other four differed by 0.3 to 0.5 eV (20 to 35% of r²SCAN's mean gap), two each way, so a search can miss a lower form. In cells four times as large, relaxed again in r²SCAN at the lower cutoff and with no new search, 55 formation energies moved by 0.13 eV, and 39 levels by 0.12 (root mean squares; both about 9% of that gap). Those of charged added O, of two holes and of two trapped electrons moved by up to 0.5. At the same structures, 16 r²SCAN levels differed in VASP by 0.04 eV, and 47 formation energies by 0.08 (root mean squares; 3 and 6% of that gap). From each method's conduction edge, 27 two-electron levels of added O, and of N, F or Cl in an O's place, lay on average 0.60 eV higher in r²SCAN than in the RPA with G₀W₀'s edge, and 0.42 higher in HSE06 (20 and 14% of G₀W₀'s gap). DD-PBE0's and HISS's differed from the RPA's by 2 and 4% of it (root mean squares). No energy or level of this defect in an amorphous film was compared with a measurement, so those and their trends with composition are unchecked. We found no sound measured energy of a peroxide of In, Ga or Zn. In crystals, the enthalpies of making Li₂O₂, SrO₂ and BaO₂ from their metals' oxides and O₂ were compared with measured ones, at 298 K and with r²SCAN's harmonic modes. HSE06's were too high by 0.29 eV for each added O (a root mean square; 49% of their size), which misses our bar of 0.2 eV, DD-PBE0's by 49%, HISS's by 41% and r²SCAN's by 27%. HSE06's changes between metals were off by 17% of the measured changes, within our bar of 50%. HSE06's gap of amorphous InGaZnO₄ is 21% under measured ones, and DD-PBE0's and HISS's are 8 to 9% over."], "members": [{"member": "In:Ga:Zn = 1:0:2, cooled at 10 K/ps", "note": "Over 13 of 14 sites, with a standard error of about 0.11. Hops were searched at 14 sites, which lets a form settle lower.", "r²SCAN": -0.58, "HSE06": -0.69, "DD-PBE0": -1.3, "HISS": -1.65, "HSE06, relaxed": -0.75}, {"member": "In:Ga:Zn = 1:1:2, cooled at 30 K/ps", "note": "Over 13 of 16 sites, with a standard error of about 0.13. Hops were searched at 15 sites, which lets a form settle lower.", "r²SCAN": -1.0, "HSE06": -1.18, "DD-PBE0": -2.03, "HISS": -2.05, "HSE06, relaxed": -1.24}, {"member": "In:Ga:Zn = 1:3:2, cooled at 10 K/ps", "note": "Over 15 of 16 sites, with a standard error of about 0.10. Hops were searched at 16 sites, which lets a form settle lower.", "r²SCAN": -1.48, "HSE06": -1.65, "DD-PBE0": -2.62, "HISS": -2.52, "HSE06, relaxed": -1.71}], "agreement": {"margin": 0.18, "all methods": {"on_each_member's_sign": {"agree": 3, "disagree": 0}, "on_each_pair's_order": {"agree": 3, "disagree": 0}}, "HSE06 against r²SCAN": {"on_each_member's_sign": {"agree": 3, "disagree": 0}, "on_each_pair's_order": {"agree": 3, "disagree": 0}, "mean_difference": -0.153, "mean_absolute_difference_as_percent_of_the_mean_size": 15.0, "mean_absolute_difference_in_changes_between_members_as_percent_of_their_mean_size": 7.8}, "DD-PBE0 against r²SCAN": {"on_each_member's_sign": {"agree": 3, "disagree": 0}, "on_each_pair's_order": {"agree": 3, "disagree": 0}, "mean_difference": -0.963, "mean_absolute_difference_as_percent_of_the_mean_size": 94.4, "mean_absolute_difference_in_changes_between_members_as_percent_of_their_mean_size": 46.7}, "HISS against r²SCAN": {"on_each_member's_sign": {"agree": 3, "disagree": 0}, "on_each_pair's_order": {"agree": 3, "disagree": 0}, "mean_difference": -1.05, "mean_absolute_difference_as_percent_of_the_mean_size": 103.3, "mean_absolute_difference_in_changes_between_members_as_percent_of_their_mean_size": 3.3}, "HSE06, relaxed against r²SCAN": {"on_each_member's_sign": {"agree": 3, "disagree": 0}, "on_each_pair's_order": {"agree": 3, "disagree": 0}, "mean_difference": -0.213, "mean_absolute_difference_as_percent_of_the_mean_size": 20.9, "mean_absolute_difference_in_changes_between_members_as_percent_of_their_mean_size": 7.8}}}]}